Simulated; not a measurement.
{"formula": "Ba(PF6)F", "space_group": "P-1", "property": "point defect", "of": {"defect": "interstitial Ba"}, "method": {"name": "HSE06 supercell at one k-point, with the atoms held where r²SCAN left them after a search in PBEsol, and corrected for its size", "program": "VASP 6.6.1, with our DFT code for the band gap and the permittivities, and pydefect 0.10.1 for the correction"}, "notes": ["Charges from +2 to 0 were calculated, in a supercell of 90 atoms whose images lie 10.7 Å apart. There, at one mean-value k-point, away from Γ, VASP relaxed seven defect structures with PBEsol, and then, with r²SCAN, the best at each charge that the defect held. A relaxation stops, often at its first step in the second functional, once it is predicted to gain under 4 meV more in the first or 8 meV in the second, and that gain is counted. One that runs out of steps may have up to 50 meV left. The size correction (after Kumagai and Oba) uses a static permittivity of 6.5 to 7.9 by axis.", "Only its likeliest places were calculated, so a lower one may have been missed. Only the nearest neighbours are listed, so longer bonds may be left out.", "The remaining notes are on the crystal's structure and ground state.", "The gap of a halide in r²SCAN is typically 25 to 35% too narrow, by our tests."], "caution": "Some of these results are doubtful; see the notes after them.", "values": {"host_band_gap_eV": 8.68, "stable_charges": [2, 0], "further_charges_may_be_stable": true, "transition_levels": [{"charges": "+2/0", "above_valence_band_eV": 4.47, "below_conduction_band_eV": 4.22}]}, "structure": {"cell": {"a": 4.705, "b": 7.306, "c": 7.516, "alpha": 106.23, "beta": 102.12, "gamma": 90.3}, "sites": [["Ba", "2i", 0.1691, 0.3317, 0.2772], ["P", "2i", 0.3576, 0.1907, 0.7951], ["F", "2i", 0.1096, 0.0691, 0.8459], ["F", "2i", 0.1492, 0.1808, 0.5941], ["F", "2i", 0.2149, 0.386, 0.8942], ["F", "2i", 0.2837, 0.5905, 0.5946], ["F", "2i", 0.3951, 0.6865, 0.2478], ["F", "2i", 0.4367, 0.7954, 0.9973], ["F", "2i", 0.5048, 0.0045, 0.2964]], "relaxed_in": "r²SCAN", "starting_structure": "a guess, made by putting other elements into another crystal's structure, and relaxing or resizing it with learned potentials"}, "ground_state": {"method": "r²SCAN", "program": "our DFT code", "energy_above_hull_meV_per_atom": 0, "magnetic_order": "none"}, "notes_on_the_results": {"notes": ["VASP then ran HSE06 on three of the defect's structures and on the perfect cell, with the atoms held. Those are the states that were stable in r²SCAN or might become so, and the hybrid hasn't tested any other charge. The valence-band top is the perfect cell's highest level, moved by r²SCAN's step from its k-point to the true top, and the gap of 8.7 eV is HSE06's by our DFT code.", "As the Fermi level rises through the gap, the defect's charge goes from +2 to 0. (+2/0) lies 4.47 eV above the valence-band top and 4.22 eV below the conduction-band bottom. It takes more than one electron at once (negative U), and there the charge +1 lies 0.98 eV higher. No negative state was found to be stable in the gap.", "Counting from the valence-band top, the study from r²SCAN's energies, in the same gap, has (+2/0) at 4.39 eV.", "At a charge of +2, it has 9 F at 2.42 to 2.86 Å, and 3 F atoms have moved 0.6 to 0.8 Å away from it. At a charge of 0, it has 8 F at 2.46 to 2.77 Å and 1 P at 2.97 Å, and 2 F atoms have moved 0.9 to 1.2 Å off their sites.", "At a charge of +2 and 0 at least one starting structure didn't settle, or rearranged the whole cell, and is left out. No run was made at a negative charge, since the search stops where PBEsol shows no level of the defect's own for more electrons, so such a state isn't ruled out.", "HSE06 often makes so wide a gap too narrow, by a few tenths of an eV or, in the widest, by over 2 eV, so levels may lie further from one edge or both than is given, and one just inside the true gap may be missed."], "on_the_method": {"known_error": "This sort of defect wasn't checked systematically, but donors' levels deeper than 0.1 eV were 0.3 eV from measured ones on average, and anion vacancies' 0.5 eV."}}, "run_times": {"this_property": ["Our DFT code, r²SCAN single point (18 atoms, 45 k-points): 16 s on 4 vCPUs (Intel Xeon).", "Our DFT code, HSE06 single point (18 atoms, 24 k-points): 69 s on 16 vCPUs (Intel Xeon).", "Our DFT code, r²SCAN single point with band energies (18 atoms, 96 k-points, bands at 4 k-points): 17 s on 16 vCPUs (Intel Xeon).", "Our DFT code, r²SCAN DFPT Γ-point phonons, permittivity and Born charges with their ground state (18 atoms, 45 k-points, further k-points of its own for the field's response): 32 s on 16 vCPUs (AMD EPYC).", "pydefect, finite-size charge corrections, 8 runs: 2 to 4 s each on 4 vCPUs, summing to 21 s.", "Its runs, timed or not, include those on the perfect crystal, and the semilocal search for the defect's structures."]}}